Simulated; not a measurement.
{"formula": "Zr2Ti", "space_group": "P-62m", "property": "relaxed structure and formation energy", "method": {"name": "r²SCAN", "program": "dft", "known_error": "On alloys and other crystals with few anions or none in our tests, it missed measured formation enthalpies by 0.05 eV per atom and volumes by 1.5% on average. Its competing phases and elements may have used any of our builds. Put on one zero, their energies agreed within 0.13 meV per atom in nine of ten, but about one magnetic run in fifty ended in another state."}, "notes": ["A learned potential took the relaxation's first steps, and DFT finished it. No distortion of lower symmetry was looked for, except any that an order of spins or orbitals brings, so the crystal may be unstable against one.", "The hull is built from a list of measured and predicted phases of these elements, in the same method. Most of those were relaxed by a learned potential and then loosely by DFT, which in a few left the potential's cell as it was.", "In our tests the cohesive energies of 22 transition metals missed by 0.4 eV per atom on average, and a compound carries its elements' errors in proportion.", "The states at the Fermi level are averaged over about 0.1 eV.", "A label such as Zr1 counts that element's sites, in the structure's order.", "The formation energy is relative to ω-Zr (lower in r²SCAN than its usual form) and ω-Ti (lower in r²SCAN than its usual form)."], "caution": "Some of these results are doubtful; see the notes after them.", "structure": {"cell": {"a": 5.475, "c": 4.981}, "sites": [["Zr", "1a", 0, 0, 0], ["Zr", "3g", 0.347, 0, 0.5], ["Ti", "2c", "1/3", "2/3", 0]], "relaxed_in": "r²SCAN", "before_relaxation": {"source": "a calculated one from the Open Quantum Materials Database", "space_group": "P-62m", "cell": {"a": 5.446, "c": 4.977}, "sites": [["Zr", "1a", 0, 0, 0], ["Zr", "3g", 0.3476, 0, 0.5], ["Ti", "2c", "1/3", "2/3", 0]]}}, "values": {"formation_energy_eV_per_atom": 0.064, "energy_above_hull_meV_per_atom": 64, "cohesive_energy_eV_per_atom": 5.29, "band_gap_eV": 0.0, "states_at_fermi_level_per_eV_per_atom": 0.63, "unenhanced_sommerfeld_coefficient_mJ_per_K2_per_mol_of_atoms": 1.48, "density_g_per_cm3": 5.92, "volume_Å3_per_atom": 21.55, "magnetic_order": "antiferromagnetic", "kind_of_order_is_decided_in_this_method": true, "net_moment_μB_per_formula_unit": 0.0, "dimensions_of_bonding": 3, "is_polar": false, "nearest_neighbours_Å": {"Zr–Ti": 3.07, "Zr–Zr": 3.1}, "neighbours": {"Zr1": "6 Zr at 3.13 Å and 6 Ti at 3.16 Å [anticuboctahedron]", "Zr2": "4 Ti at 3.07 Å and 8 Zr (4 at 3.10, 2 at 3.13 and 2 at 3.29 Å) [anticuboctahedron]", "Ti": "9 Zr (6 at 3.07 and 3 at 3.16 Å) and 3 Ti at 3.16 Å [anticuboctahedron]"}, "lowest_mixture_of_other_formulas": [{"formula": "Zr", "share_of_atoms": 0.667}, {"formula": "Ti", "share_of_atoms": 0.333}], "energy_above_that_mixture_meV_per_atom": 64}, "notes_on_the_results": {"notes": ["Another structure of this formula, one from OQMD in space group Cmcm, lies 21 meV per atom below the crystal. That structure has a formation energy of 0.043 eV per atom and 21.4 Å³ per atom, and is listed with 6 atoms in its primitive cell. On its own mesh of k-points, that structure's gap is zero in r²SCAN.", "Only some starts reach its moments, and DFT often gives such a metal moments that the real one lacks, so this one's may not be real."]}, "run_times": {"relaxation_and_ground_state": ["The learned potential PET-MAD, first guess at the structure, which DFT may not use (6 atoms): 12 s on 4 vCPUs (AMD EPYC).", "r²SCAN single point, 14 runs: from 8 s (6 atoms, 7×7×7 k-mesh, light settings) to 76 s (6 atoms, 810 k-points, spin-polarised) on 4 vCPUs (Intel Xeon), summing to 5.6 min.", "r²SCAN single point, 4 runs (12 atoms, spin-polarised, light settings): from 17 s (192 k-points) to 40 s (168 k-points) on 16 vCPUs (Intel Xeon), summing to 99 s.", "r²SCAN relaxation, 2 runs (6 atoms, 392 k-points): 20 s (4 steps) and 23 s (6 steps) on 4 vCPUs (Intel Xeon).", "r²SCAN relaxation, 2 runs (6 atoms, 810 k-points): 13 s (6 steps) and 37 s (spin-polarised, 5 steps) on 16 vCPUs (Intel Xeon).", "r²SCAN single point with band energies (6 atoms, 810 k-points, bands at 200 k-points, spin-polarised): 38 s on 16 vCPUs (Intel Xeon).", "Together these used 76 vCPU-minutes."]}}